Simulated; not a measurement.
{"formula": "BiAsTe3", "space_group": "P2_1/m", "property": "orbital make-up of the electronic states", "method": {"name": "r²SCAN+rVV10, with Löwdin's projections of the states", "program": "our DFT code", "known_error": "In our tests on 61 crystals, our DFT code and VASP agreed within 0.05 eV on a centre and 1 point on a share nine times in ten, but another choice of orbitals often changes a share by 10 to 60% of itself, and typically moves a centre by 0.1 eV, or by 0.3 for an early metal's d and 0.7 for a metal's p."}, "notes": ["Our DFT code projects the states on free atoms' orbitals, made orthogonal by Löwdin's method, and our own script averages over energy, so counts and shares are approximate.", "A shell's centre is the mean energy of the middle 80% of its filled states, over all its element's atoms, and its marks are the means around their 10% and 90% points. Its count includes its share of the bonds, so a formally empty shell has one too.", "Energies are from the valence-band top, and states are counted down to −17 eV. A shell may have gaps between its marks, so its centre is a mean and needn't be a level. Weight in a distant band can pull a mark far out, and the centre too.", "The shares of the highest filled and the lowest empty state are means over any states that are degenerate with them. Those within 0.3 eV can differ, since a flatter band nearby can outweigh that state.", "The rest of the states lies in shells that aren't named, such as most elements' outer s, or in no orbital, as between the atoms.", "These states are calculated without spin–orbit coupling, which would split Bi 6p and Te 5p, and could mix or swap the make-up of the band edges.", "The remaining notes are on the crystal's structure and ground state.", "The ground state's two gaps alone don't show whether spin–orbit coupling has inverted the bands.", "Without spin–orbit coupling, the gap in r²SCAN+rVV10 of a compound of Pb, Bi or Po can be far wider than the real one, as it is in PbTe and Bi₂Te₃.", "With spin–orbit coupling a gap in r²SCAN+rVV10 is usually too narrow, unless the bands are inverted, so it needn't be nearer the real one than the gap without."], "values": {"filled_shells": {"Bi 6s": {"electrons_per_atom": 2.0, "centre_eV": -10.82, "lower_mark_eV": -13.0, "upper_mark_eV": -4.7}, "Bi 6p": {"electrons_per_atom": 2.6, "centre_eV": -3.63, "lower_mark_eV": -9.3, "upper_mark_eV": -1.6}, "As 4s": {"electrons_per_atom": 1.9, "centre_eV": -10.47, "lower_mark_eV": -13.4, "upper_mark_eV": -2.8}, "As 4p": {"electrons_per_atom": 3.0, "centre_eV": -3.95, "lower_mark_eV": -9.1, "upper_mark_eV": -2.0}, "Te 5s": {"electrons_per_atom": 1.9, "centre_eV": -10.75, "lower_mark_eV": -12.8, "upper_mark_eV": -7.1}, "Te 5p": {"electrons_per_atom": 4.2, "centre_eV": -2.29, "lower_mark_eV": -5.5, "upper_mark_eV": -0.5}}, "shares_within_0.3_eV_of_the_valence_band_top_percent": {"Te 5p": 83, "As 4s": 7, "Bi 6s": 5, "Bi 6p": 2, "As 4p": 1, "the rest": 2}, "shares_within_0.3_eV_of_the_conduction_band_bottom_percent": {"Bi 6p": 34, "As 4p": 29, "Te 5p": 27, "Te 5s": 6, "Bi 6s": 1, "the rest": 3}, "shares_of_the_highest_filled_state_percent": {"Te 5p": 82, "Bi 6s": 9, "As 4s": 6, "As 4p": 1, "Bi 6p": 1, "the rest": 1}, "shares_of_the_lowest_empty_state_percent": {"Bi 6p": 44, "As 4p": 31, "Te 5s": 14, "Te 5p": 7, "the rest": 3}}, "structure": {"cell": {"a": 7.166, "b": 4.177, "c": 11.136, "beta": 99.86}, "sites": [["Bi", "2e", 0.1469, 0.25, 0.1446], ["As", "2e", 0.2701, 0.25, 0.4955], ["Te", "2e", 0.5454, 0.25, 0.3511], ["Te", "2e", 0.7371, 0.25, 0.0292], ["Te", "2e", 0.9538, 0.25, 0.6544]], "relaxed_in": "r²SCAN+rVV10", "starting_structure": "a calculated one from the Alexandria database"}, "ground_state": {"method": "r²SCAN+rVV10", "program": "our DFT code", "energy_above_hull_meV_per_atom": 56, "magnetic_order": "none"}, "run_times": {"this_property": ["Our DFT code, r²SCAN+rVV10 single point with density of states (10 atoms, 84 k-points, 520-point k-mesh for the density of states): 28 s on 16 vCPUs (AMD EPYC)."]}}